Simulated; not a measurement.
{"formula": "La2ZnTiO6", "space_group": "P2_1/c", "property": "point defect", "of": {"defect": "Ti vacancy"}, "method": {"name": "r²SCAN supercell at one k-point, searched from several starting structures in PBEsol, corrected for its size, and set against HSE06's band edges", "program": "VASP 6.6.1, with our DFT code for the band edges and the permittivity, and pydefect 0.10.1 for the correction", "known_error": "This sort of defect wasn't checked systematically, but donors' levels deeper than 0.1 eV were 0.4 eV from measured ones on average, and anion vacancies' 0.6 eV; formation energies were 0.5 eV off for Schottky and Frenkel pairs, nearly all in halides, and a like calculation of neutral oxygen vacancies was 0.8 eV off."}, "notes": ["Charges from +4 to −4 were calculated, in a supercell of 80 atoms whose images lie 11.1 Å apart. There, at one mean-value k-point, away from Γ, VASP relaxed 67 defect structures with PBEsol, and then, with r²SCAN, the best at each charge that the defect held. A relaxation stops, often at its first step in the second functional, once it is predicted to gain under 4 meV more in the first or 8 meV in the second, and that gain is counted. One that runs out of steps may have up to 50 meV left. The size correction (after Kumagai and Oba) uses a static permittivity of 37 to 40 by axis.", "The remaining notes are on the crystal's structure and ground state.", "In a wide-gap oxide of Ti, V, Nb, Ta, Mo or W, the gap in r²SCAN is typically 0 to 15% below the measured edge of absorption, by our tests."], "caution": "Some of these results are doubtful; see the notes after them.", "structure": {"cell": {"a": 5.568, "b": 5.629, "c": 9.651, "beta": 125.17}, "sites": [["La", "4e", 0.2572, 0.0387, 0.7492], ["Zn", "2a", 0, 0, 0], ["Ti", "2d", 0.5, 0, 0.5], ["O", "4e", 0.1773, 0.0205, 0.2588], ["O", "4e", 0.2628, 0.7023, 0.0421], ["O", "4e", 0.3433, 0.2192, 0.0446]], "relaxed_in": "r²SCAN", "starting_structure": "a measured one from the Crystallography Open Database"}, "values": {"host_band_gap_eV": 4.69, "stable_charges": null, "transition_levels": [{"charges": "-1/-2", "above_valence_band_eV": null, "below_conduction_band_eV": null}, {"charges": "-2/-4", "above_valence_band_eV": 1.32, "below_conduction_band_eV": 3.37}], "formation_energy_with_fermi_level_at_valence_band_top_eV": {"+4": 1.67, "+1": 4.45, "0": 5.46, "-1": null, "-2": 7.95, "-4": 10.59}, "formation_energy_with_fermi_level_in_mid_gap_eV": 1.22, "growth_for_these_energies": {"favours_the_defect": "most", "chemical_potentials_from_elements_at_0_K_eV": {"Ti": -8.84}, "in_equilibrium_with": ["O₂ gas at 1000 K and 1 bar", "solid ZnO from the Materials Project", "solid La₂O₃ from the Materials Project"]}, "opposite_growth": {"chemical_potentials_from_elements_at_0_K_eV": {"Ti": -4.02}, "in_equilibrium_with": ["elemental Zn", "solid La₂TiO₅ from the Materials Project", "solid La₂Ti₂O₇ from the Materials Project"], "adds_to_formation_energy_eV": 4.82}}, "ground_state": {"method": "r²SCAN", "program": "our DFT code", "energy_above_hull_meV_per_atom": 0, "magnetic_order": "none"}, "notes_on_the_results": {"notes": ["Aligned by the mean electrostatic potential, HSE06's valence-band top lies 0.79 eV below r²SCAN's, and its conduction-band bottom 0.55 eV above r²SCAN's, whose gap is 3.35 eV with the supercell's settings. Unless it is said below, a deep level stays put while those edges move, so its depth changes by that edge's shift.", "The level (−1/−2) isn't settled: at a charge of −1, its hole might trap itself in so polar a crystal, and no distortion that would trap it was calculated. Whatever that state's energy, the charges 0 and −2 cross 1.25 eV above the valence-band top and 3.44 eV below the conduction-band bottom. The level (−2/−4) takes more than one electron at once (negative U), and there the charge −3 lies 0.12 eV higher with its hole self-trapped (and its self-interaction taken out).", "At a charge of −4, its 6 nearest O (at first 1.96 Å away) move about 0.2 Å outwards. At a charge of −2, its 6 nearest O (at first 1.96 Å away) move by up to 0.3 Å outwards and 0.3 Å inwards, and two O have formed a bond of 1.49 Å. At a charge of 0, its 6 nearest O (at first 1.96 Å away) move by up to 0.2 Å outwards and 0.3 Å inwards, and 4 atoms have between them formed 2 O–O bonds of 1.50 Å. At a charge of +1, with one unpaired electron and 84% of the atoms' spin on four O, one O atom nearby moves 1.0 Å, and then has 1 O at 1.41 Å, while 2 other O atoms move 0.7 Å, and 4 atoms have between them formed 2 O–O bonds of 1.42 Å. At a charge of +4, one O atom nearby moves 1.6 Å, and then has 2 O at 1.46 Å, while one other O atom moves 1.5 Å, and 6 atoms have between them formed 4 O–O bonds of 1.46 Å.", "At a charge of +2 it or the atoms near it can rearrange, but the best such structure that was found misses being stable by 0.27 eV where it comes nearest: one O atom nearby moves 1.3 Å, and then has 1 O at 1.36 Å, while one other O atom moves 1.2 Å, and 4 atoms have between them formed 2 O–O bonds of 1.37 Å.", "The following capture's numbers are only for information, and aren't settled, since one of its two states is never stable. At a charge of −3 the defect can capture an electron from the conduction-band bottom, which frees 3.49 eV. The atoms then move, by 3.7 amu^½ Å in mass-weighted distance, and give 0.74 eV to phonons, so the emission peaks at 2.74 eV. Of that relaxation, 0.29 eV is the correction for the cell's size, mostly for the ions' polarisation beyond it. The motion and its forces are only those within the cell. By the forces that set off that motion, the phonons' mean energy is 56 meV, and so the Huang–Rhys factor is 13. That makes the band 0.48 eV wide at half its height in the cold, and 0.54 eV at 300 K. The two states' parabolas cross 2.5 eV up, which is the classical barrier to capture without light. Any error in HSE06's gap passes into these energies. This capture is at the level (−3/−4), 1.20 eV above the valence-band top and 3.49 eV below the conduction-band bottom. That isn't among the levels above, since the state at a charge of −3 misses being stable by 0.12 eV where it comes nearest. In that state the hole traps itself. 42% of its orbital is on one O, with 22% on one Zn and 7% on another O nearby. The first O's bond to Zn, of 1.97 Å, shortens by 0.02 Å, and its 4 bonds to La, of 2.29 to 3.33 Å, change by between −0.20 and +0.15 Å.", "At a charge of +3 at least one starting structure didn't settle, or rearranged the whole cell, and is left out. At a charge of −2 or above, the vacancy's holes can bond the anions around it in many ways. So further starting structures brought those anions together, or moved one towards the empty site. The most promising new structures, if any, were also relaxed in r²SCAN, and count where it finds them clearly lower. A still lower one isn't ruled out.", "These further numbers aren't settled. States at a charge of +3 and −1 aren't counted, since this method can't put a further, loosely held hole on the same footing as the trapped first one. If they are counted, then by r²SCAN's own states, at +4, +3, +2, +1, 0, −1, −2, −3 and −4, without the trapped one, (+4/+1) lies 0.93 eV above the valence-band top, (0/−1) lies 1.21 eV above the valence-band top, (−1/−2) lies 1.28 eV above the valence-band top and the metastable (+4/+3) lies 1.30 eV above the valence-band top.", "The closed shell at a charge of +2 came out unstable beside a stable open one, from whose structure it wasn't started. So a lower form or spin of it may have been missed, and its energy and levels aren't settled. With the Fermi level at the conduction-band bottom, Zn on Ti's site and a distant vacancy of Zn together cost 1.1 eV less, so there this vacancy may turn into such a pair. Whether a charge more positive than −1 is stable isn't known, since that turns on an energy that this method can't give.", "These numbers aren't settled, and are only for information. The charges that came out stable are +4, +1, 0, −2 and −4. With the Fermi level at the valence-band top, the formation energy came out at 3.80 eV at a charge of +2 and 7.91 eV or less at −1. A bound isn't a run's energy, but that of the next charge with a weakly bound carrier added. Counted from the valence-band top, the runs put the level (+4/+1) at 0.93 eV, the level (+1/0) at 1.01 eV and the level (0/−2) at 1.25 eV.", "With the Fermi level at the valence-band top, the formation energy is 9.39 eV at a charge of −3. By these runs that charge is never stable.", "O₂ is taken as no richer than at 1000 K and 1 bar, and all else is at 0 K. With the Fermi level less than 2.04 eV below the conduction-band bottom its energy is below zero, so it would form until it had pushed the Fermi level back.", "The size correction reaches 1.7 eV, so the energy at a charge of −4 is less sure. Only the nearest neighbours are listed, so longer bonds may be left out. In such a compound of Ti, HSE06's gap may be too wide as well as too narrow, and the levels' depths err with it. The edges' error also passes into the formation energies of charged states, and of those with a shallow or localised carrier."]}, "run_times": {"this_property": ["Our DFT code, r²SCAN single point (20 atoms, 36 k-points): 17 s on 4 vCPUs (AMD EPYC).", "Our DFT code, HSE06 single point with band energies (20 atoms, 24 k-points, bands at 5 k-points): 2.1 min on 16 vCPUs (AMD EPYC).", "Our DFT code, r²SCAN single point with band energies (20 atoms, 72 k-points, bands at 4 k-points): 25 s on 4 vCPUs (AMD EPYC).", "Our DFT code, r²SCAN DFPT Γ-point phonons, permittivity and Born charges with their ground state (20 atoms, 36 k-points, further k-points of its own for the field's response): 48 s on 16 vCPUs (AMD EPYC).", "pydefect, finite-size charge corrections, 64 runs: 2 to 6 s each on 4 vCPUs, summing to 2.7 min.", "Its runs, timed or not, include those on the perfect crystal, and any on an element, but not those behind its hull of competing phases."]}}